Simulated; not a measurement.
{"formula": "AgAuTe4", "space_group": "P2/c", "property": "the optical frequencies, with the atoms that move in each", "method": {"name": "lattice dynamics at Γ, starting from the crystal as relaxed in rev-vdW-DF2", "program": "VASP 6.6.1", "run_in": "rev-vdW-DF2", "as_run": ["VASP calculated the vibrations at Γ from displacements in rev-vdW-DF2, for the relaxed crystal."], "in_general": "The harmonic frequencies at the zone centre of the primitive cell are calculated in the ground state's own method and magnetic order, for a metal or an insulator. They leave out the longitudinal shift, anharmonicity and the rest of the zone, so they can't show that a crystal is stable. Against 15 or more crystals' measurements, r²SCAN's and HSE06's highest frequency was typically 2 or 3% off, more if soft. Our DFT code gives the force constants, or VASP the forces on displaced atoms, from which our own scripts take them. The scripts impose the crystal's symmetry and the acoustic sum rule, and find the modes."}, "notes": ["VASP calculated the vibrations at Γ from displacements in rev-vdW-DF2, for the relaxed crystal."], "values": {"lowest_optical_vibration_at_Γ_in_cm⁻¹": 46, "highest_vibration_at_Γ_without_the_longitudinal_shift_in_cm⁻¹": 162}, "structure": {"cell": {"a": 8.949, "b": 4.449, "c": 10.233, "beta": 124.33}, "sites": [["Ag", "2e", 0, 0.0126, 0.25], ["Au", "2b", 0.5, 0.5, 0], ["Te", "4g", 0.1983, 0.4767, 0.202], ["Te", "4g", 0.3103, 0.0817, 0.0485]], "relaxed_in": "rev-vdW-DF2", "starting_structure": "a measured one from the Crystallography Open Database"}, "notes_on_the_results": {"notes": ["Optical vibrations at Γ in cm⁻¹, each with the element that has the largest share of its kinetic energy: 46 (49% Te), 47 (87% Te), 48 (54% Te), 48 (57% Ag), 54 (59% Ag), 56 (56% Au), 57 (68% Te), 58 (54% Te), 60 (88% Te), 61 (37% Te), 63 (39% Au), 70 (47% Te), 71 (65% Te), 89 (71% Te), 91 (93% Te), 93 (82% Te), 93 (58% Te), 99 (71% Te), 103 (96% Te), 107 (94% Te), 118 (99% Te), 120 (100% Te), 123 (99% Te), 127 (99% Te), 130 (87% Te), 134 (100% Te), 144 (100% Te), 148 (48% Te), 149 (53% Te), 156 (61% Ag), 159 (48% Te), 162 (53% Au), 162 (53% Au).", "Each element's frequency in cm⁻¹, if one of its atoms moved in every primitive cell, all in step, with the other atoms held, as a root mean square over sites and directions: Ag 92, Au 101 and Te 103. The root mean square of all the frequencies at Γ, with the three acoustic ones as zero, is 101 cm⁻¹."]}, "run_times": {"this_calculation": ["VASP, rev-vdW-DF2 forces in one displaced cell for Γ phonons, 18 runs (12 atoms, 270 k-points): 5.9 to 19 min each on 16 vCPUs, summing to 3.1 h."]}}